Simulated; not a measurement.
{"formula": "MgWO4", "space_group": "P2/c", "property": "how the gap and the moments change with volume and pressure", "method": {"name": "a calculation under pressure, starting from the crystal as relaxed in RPBE", "program": "our DFT code", "run_in": "RPBE", "as_run": ["Our DFT code calculated the response to pressure, in RPBE."], "in_general": "The crystal is held at 2% less and more volume, or 1% if its gap is narrow, with its shape and atoms relaxed, in the ground state's own method and magnetic order. The gap is that method's own, and not a hybrid's. No slope counts where the two sides differ widely, as when another band edge or spin state takes over. Our DFT code or VASP gives each cell's forces, stress, moments and levels. Our DFT code relaxes the atoms, and our own scripts do so for VASP, whose stress they correct for its cutoff. They also choose the cells and take differences."}, "notes": ["Our DFT code calculated the response to pressure, in RPBE."], "values": {"gap's_slope_with_the_logarithm_of_the_volume_in_eV": -0.7, "gap's_slope_with_pressure_in_meV_per_GPa": 6.1, "least_direct_gap's_slope_with_the_logarithm_of_the_volume_in_eV": -1.07, "growth_of_the_moments_for_1%_more_volume_in_%": null, "bulk_modulus_under_hydrostatic_pressure_in_GPa": 116}, "structure": {"cell": {"a": 4.789, "b": 5.831, "c": 5.009, "beta": 90.81}, "sites": [["Mg", "2e", 0, 0.1754, 0.25], ["W", "2f", 0.5, 0.6807, 0.25], ["O", "4g", 0.2448, 0.1274, 0.6013], ["O", "4g", 0.2867, 0.3922, 0.0609]], "relaxed_in": "RPBE", "starting_structure": "a measured one from the Crystallography Open Database"}, "notes_on_the_results": {"notes": ["Under pressure: with 2% less and more volume (steps of 0.02 in ln V), and the shape and atoms relaxed, the pressure changes by +2.47 and −2.17 GPa, which is a bulk modulus of 116 GPa. Each 1% of volume changes a by 0.35%, b by 0.44% and c by 0.21%.", "The RPBE gap changes by +16 meV when squeezed and by −12 meV when stretched, so dE/d ln V is −0.70 eV and dE/dP is 6.1 meV per GPa.", "The least direct gap changes by +24 meV when squeezed and by −19 meV when stretched, so its dE/d ln V is −1.07 eV and its dE/dP is 9.2 meV per GPa."]}, "run_times": {"this_calculation": ["Our DFT code, RPBE relaxation in a fixed cell, 7 runs (12 atoms, 256 k-points): from 7 s (2 steps) to 20 s (6 steps) on 16 vCPUs (Intel Xeon), summing to 1.8 min.", "Our DFT code, RPBE single point with band energies, 3 runs (12 atoms, 72 k-points, bands at 96 k-points): 7 to 8 s each on 4 vCPUs (Intel Xeon), summing to 23 s.", "Together these used 31 vCPU-minutes."]}}